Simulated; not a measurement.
{"formula": "La2RhPdAs2O2", "space_group": "P-4m2", "property": "optical response and colour of a metal", "method": {"name": "r²SCAN", "program": "dft", "known_error": "In our tests on 21 metals, its reflectance near 633 nm missed the measured one by 4 percentage points in the median, but by 19 to 28 in copper, TiN and AuAl₂, and in an earlier test by 38 in VN."}, "notes": ["The spectrum is that of independent particles, without local fields or spin–orbit coupling. The free electrons' damping isn't calculated, but taken as 0.1 eV. The transitions between bands are smeared by 0.1 eV, and their lifetimes, which would smooth peaks and dips, are left out.", "A reflectance is a flat surface's at normal incidence, and the colour is that of its mirror reflection in daylight. They and ε are means over polarisations. The film is free-standing and has that mean ε, and the sunlight is AM1.5G. The sphere is far smaller than the wavelength, and a value for a range is a mean over photon energy.", "r²SCAN misplaces the f levels of La, so the transitions from or to them are unreliable.", "The lowest plasmon is taken as the first energy at which ε₁ rises through zero with an ε₂ under 2, or under 5 if that zero is sharp. The strongest peak of energy loss can lie far higher."], "structure": {"cell": {"a": 4.196, "c": 8.438}, "sites": [["La", "2g", 0, 0.5, 0.3619], ["Rh", "1a", 0, 0, 0], ["Pd", "1b", 0.5, 0.5, 0], ["As", "2g", 0, 0.5, 0.8475], ["O", "1c", 0.5, 0.5, 0.5], ["O", "1d", 0, 0, 0.5]], "relaxed_in": "r²SCAN", "starting_structure": "a calculated one from the Open Quantum Materials Database"}, "values": {"unscreened_plasma_energy_of_free_electrons_eV": 3.72, "least_unscreened_plasma_energy_over_polarisations_eV": 0.39, "polarisation_of_plasmon_and_onset": "across c", "lowest_plasmon_eV": 1.59, "interband_onset_eV": null, "width_of_clear_window_above_plasmon_eV": 0.16, "reflectance_percent": {"450 nm": 33, "550 nm": 34, "633 nm": 27, "650 nm": 26}, "permittivity_at_633_nm": {"ε1": 9.4, "ε2": 3.5}, "interband_ε2": {"0.5 eV": 13, "0.75 eV": 12, "1 eV": 5.4, "1.25 eV": 1.7, "1.5 eV": 0.55, "2 eV": 3.9, "3 eV": 8.6, "5 eV": 5.7}, "colour_CIELAB": {"L*": 64, "a*": -3, "b*": -1, "C*": 3}, "sunlight_absorbed_by_an_opaque_piece_percent": 58, "daylight_through_a_10_nm_film_percent": 47, "width_of_hyperbolic_range_eV": 1.25, "absorption_of_a_small_sphere_in_water_um2_per_um3": {"400 to 700 nm": 12, "700 to 1350 nm": 14}, "mean_interband_ε2_from_800_to_2500_nm": 6.0}, "ground_state": {"method": "r²SCAN", "program": "dft", "energy_above_hull_meV_per_atom": 16, "magnetic_order": "none"}, "notes_on_the_results": {"notes": ["The free electrons' plasma energy is 3.72 eV (4.6 across c and 0.4 along c). The plasmon is given for light polarised across c, where the crystal conducts best. With the transitions between bands, the lowest plasmon lies at 1.59 eV, where that polarisation's ε₁ rises through zero and ε₂, with the free electrons' part, is 0.85. By axis, the lowest plasmons are: 1.59 eV across c and none under 8 eV (a zero at 6.31 eV is too damped) along c.", "Up to 8 eV, the mean ε₂ of the transitions between bands has local peaks of 9.2 at 2.9 eV and 6.3 at 5.4 eV. For light polarised across c, the ε₂ of the transitions between bands is already over 1 at 0.3 eV, the lowest energy that is looked at, so no onset is given. But it falls under 1 higher up. Counting only energies below 5 eV, it stays there longest from 1.38 eV, and that stretch ends at 1.75 eV. It stays under 1 from the plasmon up to 1.75 eV, which is a clear window of 0.16 eV.", "At 633 nm, by axis, ε is 6.6 + 3.8i across c and 15 + 2.8i along c. Depending on the polarisation, it reflects 24% across c and 35% along c, a contrast of 12 points by the unrounded values.", "Between 0.5 and 5 eV, a small sphere of it in water absorbs with its most prominent peak at 1.45 eV, where its cross-section for each volume is 80 μm² per μm³ and ε is −3.5 + 1.3i for the polarisation that absorbs most. The sphere's plasmon needs ε₁ near −3.5 and a small ε₂.", "From 0.3 eV, the lowest energy that is looked at, to 1.55 eV the crystal is hyperbolic: ε₁ is negative for one polarisation and positive for another, and in both larger in size than ε₂. The loss matters least at 1.36 eV, where ε is −6.0 + 1.9i across c and 9.8 + 0.74i along c. Its upper end is set by the negative ε₁, and just beyond it ε is −0.76 + 0.90i across c."]}, "run_times": {"this_property": ["r²SCAN single point with independent-particle optics (8 atoms, 384 k-points, 192-point k-mesh for the optics, 130 bands, k·p interpolation between the k-points): 70 s on 4 vCPUs (AMD EPYC)."]}}